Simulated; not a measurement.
{"formula": "Rb2SnTe2Se", "space_group": "P-1", "property": "effective masses", "method": {"name": "r²SCAN+rVV10 without spin–orbit coupling or phonons, as the bare bands' conductivity masses, averaged over each edge's carriers at 300 K", "program": "The DFT code and BoltzTraP2 26.3.1", "known_error": "In our tests against HSE06 with spin–orbit coupling, r²SCAN's mean masses were 8% off for the electrons of 12 semiconductors and 13% off for the holes of nine, which were mostly too light."}, "notes": ["A carrier's mass is the harmonic mean over directions.", "The distance to the next band is the least at one k-point, among the states within 0.1 eV of the edge.", "Spin–orbit coupling on its heavy atoms can change the masses markedly.", "Coordinates of k are in the reciprocal axes of the conventional cell.", "The remaining notes are on the crystal's structure and ground state.", "The gap in r²SCAN+rVV10 is typically 20 to 30% too narrow, by our tests.", "With spin–orbit coupling a gap in r²SCAN+rVV10 is usually too narrow, so it needn't be nearer the real one than the gap without."], "structure": {"cell": {"a": 7.408, "b": 8.198, "c": 9.248, "alpha": 75.58, "beta": 72.36, "gamma": 67.53}, "sites": [["Rb", "2i", 0.0967, 0.1849, 0.1359], ["Rb", "2i", 0.3529, 0.5486, 0.3248], ["Sn", "2i", 0.3663, 0.054, 0.6861], ["Te", "2i", 0.1465, 0.3927, 0.7271], ["Te", "2i", 0.3857, 0.7929, 0.9294], ["Se", "2i", 0.2763, 0.9514, 0.4768]], "relaxed_in": "r²SCAN+rVV10", "starting_structure": "a calculated one from the Open Quantum Materials Database"}, "values": {"electron_mass_mₑ": 1.5, "electron_masses_by_direction_mₑ": {"at 20° from [01−1]": 0.9, "at 16° from b": 1.4, "at 11° from the normal to the bc plane": 4.9}, "electron_density_of_states_mass_mₑ": 2.1, "effective_density_of_conduction_states_at_300_K_per_cm3": 7.6e+19, "conduction_bottom_at": "zone-boundary point k = (0, 0.5, 0)", "distance_to_the_next_conduction_band_eV": 0.15, "hole_mass_mₑ": 3.0, "hole_masses_by_direction_mₑ": {"at 2° from a": 1.4, "at 10° from the normal to the ab plane": 5.2, "normal to the ac plane": 10}, "hole_density_of_states_mass_mₑ": 5.1, "effective_density_of_valence_states_at_300_K_per_cm3": 2.9e+20, "valence_top_at": "zone-boundary point k = (0, 0, 0.5)", "distance_to_the_next_valence_band_eV": 0.0}, "ground_state": {"method": "r²SCAN+rVV10", "program": "dft", "energy_above_hull_meV_per_atom": 15, "magnetic_order": "none"}, "run_times": {"this_property": ["r²SCAN+rVV10 single point with band energies, 5 runs (12 atoms, 3×3×3 k-mesh): from 14 s (bands at 274 k-points) to 42 s (bands at 320 k-points) on 16 vCPUs, summing to 2.4 min.", "BoltzTraP2, band interpolation and Boltzmann transport (12 atoms, 7 bands, 587 irreducible k-points): 5 s on 4 vCPUs (Intel Xeon).", "Together these used 38 vCPU-minutes."]}}